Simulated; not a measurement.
{"formula": "Ca2Ir2InGe3", "space_group": "Cm", "property": "relaxed structure and formation energy", "method": {"name": "r²SCAN", "program": "dft", "known_error": "On alloys and other crystals with few anions or none in our tests, it missed measured formation enthalpies by 0.05 eV per atom and volumes by 1.5% on average. Its competing phases and elements may have used any of our builds. Put on one zero, their energies agreed within 0.13 meV per atom in nine of ten, but about one magnetic run in fifty ended in another state."}, "notes": ["A learned potential took the relaxation's first steps, and DFT finished it. No distortion of lower symmetry was looked for, except any that an order of spins or orbitals brings, so the crystal may be unstable against one.", "The values with spin–orbit coupling rest on a further run, with no atom moved. All the others leave it out.", "The hull is built from a list of measured and predicted phases of these elements, in the same method. Most of those were relaxed by a learned potential and then loosely by DFT, which in a few left the potential's cell as it was.", "In our tests the cohesive energies of 22 transition metals missed by 0.4 eV per atom on average, and a compound carries its elements' errors in proportion.", "The states at the Fermi level are averaged over about 0.1 eV.", "A label such as Ca1 counts that element's sites, in the structure's order.", "The formation energy is relative to fcc Ca, fcc Ir, tetragonal In and diamond Ge.", "Our list of phases has no other structure of this formula, so none was compared."], "structure": {"cell": {"a": 10.656, "b": 4.165, "c": 7.106, "beta": 90.57}, "sites": [["Ca", "2a", 0, 0, 0], ["Ca", "2a", 0.1388, 0, 0.5314], ["Ir", "2a", 0.2744, 0, 0.0163], ["Ir", "2a", 0.8543, 0, 0.5462], ["In", "2a", 0.436, 0, 0.3187], ["Ge", "2a", 0.4106, 0, 0.7226], ["Ge", "2a", 0.7148, 0, 0.8351], ["Ge", "2a", 0.7305, 0, 0.2314]], "relaxed_in": "r²SCAN", "before_relaxation": {"source": "a calculated one from the Open Quantum Materials Database", "space_group": "Cm", "cell": {"a": 10.645, "b": 4.199, "c": 7.161, "beta": 90.88}, "sites": [["Ca", "2a", 0, 0, 0], ["Ca", "2a", 0.1396, 0, 0.5299], ["Ir", "2a", 0.275, 0, 0.0105], ["Ir", "2a", 0.8546, 0, 0.5426], ["In", "2a", 0.4355, 0, 0.3159], ["Ge", "2a", 0.4158, 0, 0.7205], ["Ge", "2a", 0.714, 0, 0.8294], ["Ge", "2a", 0.7274, 0, 0.2272]]}}, "values": {"formation_energy_eV_per_atom": -0.604, "energy_above_hull_meV_per_atom": 73, "cohesive_energy_eV_per_atom": 4.66, "band_gap_eV": 0.0, "states_at_fermi_level_per_eV_per_atom": 0.37, "unenhanced_sommerfeld_coefficient_mJ_per_K2_per_mol_of_atoms": 0.88, "density_g_per_cm3": 8.4, "volume_Å3_per_atom": 19.71, "magnetic_order": "none", "formation_energy_with_spin_orbit_eV_per_atom": -0.598, "band_gap_with_spin_orbit_eV": 0.0, "states_at_fermi_level_with_spin_orbit_per_eV_per_atom": 0.38, "dimensions_of_bonding": 3, "is_polar": true, "nearest_neighbours_Å": {"Ir–Ge": 2.5, "Ir–In": 2.74, "Ca–Ir": 2.93}, "neighbours": {"Ca1": "4 Ir (1 at 2.93, 2 at 3.18 and 1 at 3.56 Å), 8 Ge at 3.02 to 3.61 Å, 2 In at 3.16 Å and 1 Ca at 3.66 Å", "Ca2": "3 Ir (1 at 3.03 and 2 at 3.10 Å), 7 Ge at 3.10 to 3.49 Å, 3 In (2 at 3.35 and 1 at 3.52 Å) and 1 Ca at 3.66 Å", "Ir1": "5 Ge (2 at 2.53, 1 at 2.55 and 2 at 2.63 Å), 1 In at 2.74 Å and 3 Ca (1 at 2.93 and 2 at 3.18 Å)", "Ir2": "4 Ge (2 at 2.50, 1 at 2.55 and 1 at 2.59 Å), 2 In at 2.78 Å and 3 Ca (1 at 3.03 and 2 at 3.10 Å)", "In": "3 Ir (1 at 2.74 and 2 at 2.78 Å), 4 Ge (1 at 2.89, 2 at 3.08 and 1 at 3.21 Å) and 5 Ca (2 at 3.16, 2 at 3.35 and 1 at 3.52 Å)", "Ge1": "3 Ir (2 at 2.50 and 1 at 2.55 Å), 1 In at 2.89 Å, 5 Ca (2 at 3.02, 1 at 3.19 and 2 at 3.49 Å) and 3 Ge (2 at 3.06 and 1 at 3.33 Å)", "Ge2": "3 Ir (2 at 2.53 and 1 at 2.55 Å), 3 Ge (1 at 2.82 and 2 at 3.06 Å) and 5 Ca (2 at 3.10, 1 at 3.25 and 2 at 3.32 Å)", "Ge3": "3 Ir (1 at 2.59 and 2 at 2.63 Å), 1 Ge at 2.82 Å, 3 In (2 at 3.08 and 1 at 3.21 Å) and 5 Ca (2 at 3.14, 1 at 3.32 and 2 at 3.61 Å)"}, "lowest_mixture_of_other_formulas": [{"formula": "CaIr2Ge2", "space_group": "I4/mmm", "share_of_atoms": 0.625, "formation_energy_eV_per_atom": -0.736, "structure_is_from": "the Materials Project"}, {"formula": "CaGe2", "space_group": "R-3m", "share_of_atoms": 0.188, "formation_energy_eV_per_atom": -0.56, "structure_is_from": "the Materials Project"}, {"formula": "CaIn2", "space_group": "P6_3/mmc", "share_of_atoms": 0.188, "formation_energy_eV_per_atom": -0.594, "structure_is_from": "the Materials Project"}], "energy_above_that_mixture_meV_per_atom": 73}, "notes_on_the_results": {"notes": ["No lower state came from starting with parallel or opposed spins."]}, "run_times": {"relaxation_and_ground_state": ["The learned potential PET-MAD, first guess at the structure, which DFT may not use (8 atoms): 13 s on 4 vCPUs (AMD EPYC).", "r²SCAN single point, 8 runs (8 atoms): from 15 s (225 k-points, light settings) to 36 s (225 k-points, spin-polarised, light settings) on 4 vCPUs (AMD EPYC), summing to 3.1 min.", "r²SCAN single point, 5 runs: from 17 s to 27 s (both of those: 16 atoms, 120 k-points, spin-polarised, light settings) on 16 vCPUs (AMD EPYC), summing to 98 s.", "r²SCAN relaxation, 2 runs (8 atoms): 17 s (240 k-points, 7 steps) and 29 s (576 k-points, 5 steps) on 16 vCPUs (AMD EPYC).", "r²SCAN single point with band energies (8 atoms, 288 k-points, bands at 377 k-points): 18 s on 16 vCPUs (AMD EPYC).", "r²SCAN single point with density of states (8 atoms, 108 k-points, 864-point k-mesh for the density of states): 13 s on 16 vCPUs (AMD EPYC).", "r²SCAN+SOC single point with density of states (8 atoms, 108 k-points, 864-point k-mesh for the density of states): 46 s on 16 vCPUs (AMD EPYC).", "Together these used 72 vCPU-minutes."]}}